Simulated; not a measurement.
{"step": "WCl2* → WCl* + Cl*", "face": "tetragonal WSi₂(112)", "about": "Part of a network of reactions for the thermal atomic layer deposition of WSi2 on itself. The slab was cut from the crystal at rev-vdW-DF2's lattice (a = 3.226, c = 7.858 Å), and is 8.4 Å thick, with its lowest 57% of atoms held and Si outermost. In rev-vdW-DF2 it had the lowest surface energy of 19 endings of 9 low-index faces that aren't polar, each in its smallest cell, at chemical potentials midway between those of the film's equilibria with its two neighbouring solids. In rev-vdW-DF2's tests of this slab with Cl, CO and an adatom, a finer k-mesh than the energies' moved an energy of adsorption by up to 0.005 eV (0.3%), a wider cell (where the site was the same) by 0.04 eV (2.4%), and more held layers by 0.09 eV (5.5%), where the percentages are of those energies' mean size. Its outer atoms shift off their symmetric places, in patterns that lie within 0.02 eV a cell of one another. The film is taken to be this form of the crystal, though it may grow in another, or be amorphous.", "method": "Plane-wave PAW DFT in our DFT code. rev-vdW-DF2 made the structures and vibrations, from starts that learned potentials proposed, and r²SCAN+rVV10, optB88-vdW and RPBE are single points on those structures. optB88-vdW is close kin to rev-vdW-DF2, so their agreement shows little, and RPBE has no dispersion, so it binds large fragments too weakly. A star marks what is adsorbed. Each fragment is alone in its cell on a clean face, where a film that grows is crowded and rough. Energies are electronic, with no zero-point energy unless they say so. The slab is W24Si60, with its lowest 48 atoms held, in a cell of 1.24 nm² by 25 Å, with a dipole correction. Its k-mesh is 2×2 shifted for structures and 3×3 for energies, which are extrapolated from a Gaussian smearing of 0.2 eV. Each energy had a search for lower electronic states. rev-vdW-DF2's also tested for a magnet, and the other methods have spin only where it found one. Wavenumbers are with the slab held still, so by the reduced mass the stretch of a bond to one of its atoms is too low, by up to about half where that atom is much the lighter. Reactants and products are each at their lowest found, and apart, from runs that aren't among those timed here. Atoms count as bonded within 1.22 times the sum of their covalent radii plus 0.1 Å, and hollows of different stacking aren't told apart.", "search": "The learned potential PET-MAD began 18 scans and 40 guesses with the bonds half made, and refined the lowest, which it also tried at 24 other places. Another learned potential climbed from 32 copies of the lowest tops. DFT tried 1 of the lowest paths, and a lower one may exist. Moves between sites and conformers are taken to be faster than the step. One calculator jumped between all these structures, which is the likely cause of any warning on its trajectory's energy.", "known_errors": ["Against 15 barriers of small molecules on Ru, Rh, Ir and NiAl, derived from measurements (three are those of functionals that match molecular beams, one of them RPBE), the mean absolute error was 0.41 eV (46% of the mean size) in rev-vdW-DF2, 0.50 (55%) in r²SCAN+rVV10, 0.35 (39%) in optB88-vdW and 0.16 (18%) in RPBE. On average rev-vdW-DF2 put the 7 from the gas 0.56 eV (77%) too low, the 5 splittings on the surface 0.29 eV (31%) too low and the 3 recombinations 0.28 eV (22%) too high. In rev-vdW-DF2, 29 differences between them of over 0.2 eV (0.87 on average) were 58% off, and 86% had the right sign. So rev-vdW-DF2 missed our pass mark (0.2 eV and 25%, with differences under 50% off and 85% right in sign). RPBE met it. Trends between faces are barely tested. No measured case had a halogen, a precursor or a large ligand, or was on Mo or a silicide.", "In all 26 whole reactions that were checked against tabulated enthalpies (of metal halides, carbonyls and RuO₄), all four methods put the way from the gaseous precursor to the film too far uphill, by a mean 1.6 to 1.9 eV a molecule (47% to 57% of the mean size). Their spread doesn't show this error, and how it's shared among the steps is unknown.", "A random 162 steps were searched again on PET-MAD alone, about three times as hard and from another seed. In rev-vdW-DF2 its top was over 0.1 eV lower (about 14% of a typical barrier) in 24, and that much higher in 11. Only 10 of the lower ones were converged saddles that lead to the products, and those were at most 0.5 eV lower.", "As a test of the program alone, VASP made r²SCAN+rVV10 single points on the same structures for 1099 steps of smaller fragments without spin. Its barriers differed from our DFT code's by a mean 0.004 eV (0.6% of their mean size), and by at most 0.03."], "outcome": "The top is a saddle that was converged on DFT's forces, with a negative curvature along its mode. DFT relaxations from its two sides gave the structures before and after it. Those could stop at 0.05 eV/Å, so either may be a shelf and no true minimum.", "top_above_the_reactants_eV": {"rev-vdW-DF2": 0.02, "r²SCAN+rVV10": 0.02, "optB88-vdW": 0.01, "RPBE": -0.03, "range": "0.05 eV, of values near zero (0.01 eV without RPBE)"}, "reaction_energy_eV": {"rev-vdW-DF2": -0.38, "r²SCAN+rVV10": -0.39, "optB88-vdW": -0.41, "RPBE": -0.55, "range": "0.17 eV, 39% of their mean size (0.03 eV without RPBE)", "signs": "agree"}, "rates": {"about": "By transition-state theory, at kT/h over the highest in free energy of the top and the two sides, with no tunnelling, diffusion or count of equivalent paths. Where two fragments meet, a constant is per site, and is to be multiplied by both coverages. The adsorbate's atoms vibrate harmonically on a rigid slab, with imaginary modes and those under 50 cm⁻¹ raised to that, which understates the entropy of what is loosely bound.", "°C": [200, 300, 400], "forward": {"rev-vdW-DF2_zero_point_change_to_the_top_eV": -0.01, "rev-vdW-DF2_prefactor_over_the_top_at_300_°C_per_s": "2.8e+12", "log10_rate_constant_per_s": {"rev-vdW-DF2": [12.2, 12.3, 12.3], "r²SCAN+rVV10": [12.2, 12.3, 12.3], "optB88-vdW": [12.4, 12.4, 12.4], "RPBE": [12.8, 12.7, 12.7], "range": [0.6, 0.4, 0.4], "range_without_RPBE": [0.2, 0.1, 0.1]}}, "backward": {"rev-vdW-DF2_zero_point_change_to_the_top_eV": 0.0, "rev-vdW-DF2_prefactor_over_the_top_at_300_°C_per_s": "1.5e+12", "log10_rate_constant_per_s": {"rev-vdW-DF2": [7.9, 8.6, 9.2], "r²SCAN+rVV10": [7.8, 8.5, 9.1], "optB88-vdW": [7.7, 8.5, 9.1], "RPBE": [6.6, 7.6, 8.3], "range": [1.3, 1.0, 0.9], "range_without_RPBE": [0.2, 0.1, 0.1]}}}, "in_rev-vdW-DF2": {"apart": {"WCl2*": "W to 5 Si and 2 W; Cl to 1 Si", "WCl*": "W to 5 Si and 2 W", "Cl*": "Cl to 1 Si"}, "along_the_path": {"before": {"eV_against_the_top_on_the_structures_mesh": -0.02, "parting_W1–Cl3_Å": 2.67, "bonded": "W to 5 Si and 2 W; Cl to 1 Si"}, "top": {"eV_against_the_top_on_the_structures_mesh": 0.0, "parting_W1–Cl3_Å": 2.98, "bonded": "W to 5 Si and 2 W; Cl to 1 Si"}, "after": {"eV_against_the_top_on_the_structures_mesh": -0.09, "parting_W1–Cl3_Å": 3.65, "bonded": "W to 5 Si and 2 W; Cl to 1 Si"}}, "at_the_top": {"bonds_to_the_slab_Å": {"W1–Si(s)": [2.47, 2.51, 2.54, 2.57, 2.61], "W1–W(s)": [3.21, 3.21], "Cl3–Si(s)": [2.16]}, "own_bonds_Å": {"W1–Cl2": 2.3}, "bader_charge_e": -0.71, "bader_charges_e": {"W1": 0.52, "Cl2": -0.54, "Cl3": -0.69}, "work_function_eV": {"clean": 4.63, "with_it": 5.05}, "d_band_centre_of_the_bonded_atoms_when_clean_eV": -0.31, "largest_move_of_a_slab_atom_Å": 0.3, "wavenumbers_cm-1": "45i 47 73 95 124 149 153 284 354", "structure_Å": "W1 0.00 0.00 0.74; Cl2 0.92 -0.13 2.85; Cl3 -2.41 0.87 2.27; Si(s) -0.04 -0.01 -1.82; W(s) -0.84 2.43 -1.19; W(s) 2.42 -0.77 -1.22; Si(s) -1.66 -1.60 -0.48; Si(s) 1.56 1.56 -0.36; Si(s) -2.34 0.78 0.11; Si(s) 0.76 -2.27 -0.01"}}, "run_times": ["a search for a fragment's poses with the learned potential PET-MAD (87 atoms): 384 s on 16 vCPUs (AMD EPYC).", "a search for a step's saddles with the learned potential PET-MAD (87 atoms): 699 s on 16 vCPUs (AMD EPYC).", "rev-vdW-DF2 search for a saddle and its ends in our DFT code, with the learned potential PET-MAD choosing the steps (87 atoms): 357 s on 16 vCPUs (Intel Xeon).", "rev-vdW-DF2 relaxation of a slab in our DFT code (84 atoms): 26 s on 16 vCPUs (AMD EPYC).", "rev-vdW-DF2 single point on a slab in our DFT code, with a search for lower electronic states, 3 runs (84 to 87 atoms): 16 to 275 s each on 16 vCPUs (AMD EPYC).", "r²SCAN+rVV10 single point on a slab in our DFT code, with a search for lower electronic states, 2 runs (84 to 87 atoms): 82 to 148 s each on 16 vCPUs (AMD EPYC).", "optB88-vdW single point on a slab in our DFT code, with a search for lower electronic states, 2 runs (84 to 87 atoms): 29 to 53 s each on 16 vCPUs (AMD EPYC, Intel Xeon).", "RPBE single point on a slab in our DFT code, with a search for lower electronic states, 2 runs (84 to 87 atoms): 19 to 42 s each on 16 vCPUs (AMD EPYC).", "searches for saddles and their ends with a learned potential, and not DFT (87 atoms): 8 s on one shared H100.", "rev-vdW-DF2 force constants of an adsorbate by finite differences in our DFT code (87 atoms): 200 s on 16 vCPUs (AMD EPYC)."]}